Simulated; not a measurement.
{"formula": "NbFe2Pt", "space_group": "P4/mmm", "property": "orbital make-up of the electronic states", "method": {"name": "r²SCAN, with Löwdin's projections of the states", "program": "our DFT code", "known_error": "In our tests on 61 crystals, our DFT code and VASP agreed within 0.05 eV on a centre and 1 point on a share nine times in ten, but another choice of orbitals often changes a share by 10 to 60% of itself, and typically moves a centre by 0.1 eV, or by 0.3 for an early metal's d and 0.7 for a metal's p."}, "notes": ["Our DFT code projects the states on free atoms' orbitals, made orthogonal by Löwdin's method, and our own script averages over energy, so counts and shares are approximate.", "A shell's centre is the mean energy of the middle 80% of its filled states, over all its element's atoms, and its marks are the means around their 10% and 90% points. Its count includes its share of the bonds, so a formally empty shell has one too.", "Energies are from the Fermi level, and states are counted down to −12 eV, or −17 for Nb 4d. A shell may have gaps between its marks, so its centre is a mean and needn't be a level. Weight in a distant band can pull a mark far out, and the centre too.", "Densities of states are of both spins, and are converged to about 5%, except beside narrow peaks and in dips. Those at the Fermi level are averaged over about 0.1 eV, so beside a steep edge they take in its tail.", "The rest of the states lies in shells that aren't named, such as most elements' outer s, or in no orbital, as between the atoms. Most metals' empty p shells aren't projected on, so their neighbours' counts and shares take in part of that weight.", "These states are calculated without spin–orbit coupling, which would split Pt 5d.", "The remaining notes are on the crystal's structure and ground state.", "r²SCAN puts the magnetic metals Cr, Fe and Co too low in energy beside many of their compounds, so one that has been made can seem unstable, most of all where that element is among its competing phases.", "r²SCAN can give a metal moments that are too large, or that the real one lacks, and can choose the wrong order."], "structure": {"cell": {"a": 3.853, "c": 3.734}, "sites": [["Nb", "1a", 0, 0, 0], ["Fe", "2e", 0, 0.5, 0.5], ["Pt", "1c", 0.5, 0.5, 0]], "relaxed_in": "r²SCAN", "starting_structure": "a calculated one from the Alexandria database"}, "values": {"filled_shells": {"Nb 4d": {"electrons_per_atom": 4.3, "centre_eV": -3.38, "lower_mark_eV": -6.0, "upper_mark_eV": -1.1}, "Fe 3d": {"electrons_per_atom": 6.8, "centre_eV": -2.54, "lower_mark_eV": -4.8, "upper_mark_eV": -0.8}, "Pt 5d": {"electrons_per_atom": 8.9, "centre_eV": -4.57, "lower_mark_eV": -6.0, "upper_mark_eV": -2.0}}, "states_at_the_fermi_level_per_eV_per_atom": 0.48, "mean_states_per_eV_per_atom_in_ranges_from_the_fermi_level": {"−1.5 to 0 eV": 0.83, "−0.3 to 0 eV": 0.47, "0 to 0.3 eV": 0.57, "0 to 1.5 eV": 1.09}, "shares_at_the_fermi_level_percent": {"Fe 3d": 69, "Nb 4d": 16, "Pt 5d": 8, "the rest": 7}, "states_at_the_fermi_level_per_eV_per_atom_of_its_element": {"Nb 4d": 0.3, "Fe 3d": 0.66, "Pt 5d": 0.16}}, "ground_state": {"method": "r²SCAN", "program": "our DFT code", "energy_above_hull_meV_per_atom": 159, "magnetic_order": "ferrimagnetic"}, "notes_on_the_results": {"notes": ["Within 1.5 eV of the Fermi level the density of states, per eV and atom and averaged over about 0.1 eV, is highest (1.48) at +1.40 eV. Within 1.5 eV of the Fermi level it is lowest (0.46) at −0.10 eV."]}, "run_times": {"this_property": ["Our DFT code, r²SCAN single point with density of states (4 atoms, 810 k-points, 5,202-point k-mesh for the density of states, spin-polarised): 27 s on 4 vCPUs (AMD EPYC)."]}}